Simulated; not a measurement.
{"formula": "Hf2ZrBi", "space_group": "P2_1/m", "property": "relaxed structure and formation energy", "method": {"name": "r²SCAN", "program": "dft", "known_error": "On compounds other than oxides and halides in our tests, it missed measured formation enthalpies by 0.06 eV per atom and volumes by 1.6% on average. Its competing phases and elements may have used any of our builds. Put on one zero, their energies agreed within 0.13 meV per atom in nine of ten, but about one magnetic run in fifty ended in another state."}, "notes": ["A learned potential took the relaxation's first steps, and DFT finished it. No distortion of lower symmetry was looked for, except any that an order of spins or orbitals brings, so the crystal may be unstable against one.", "The values with spin–orbit coupling rest on a further run, with no atom moved. All the others leave it out. In our tests on four compounds of Pb, formation energies lay 0.12 eV per atom below measured enthalpies on average without the coupling, and 0.03 below with it.", "The hull is built from a list of measured and predicted phases of these elements, in the same method. Most of those were relaxed by a learned potential and then loosely by DFT, which in a few left the potential's cell as it was.", "In our tests the cohesive energies of 22 transition metals missed by 0.4 eV per atom on average, and a compound carries its elements' errors in proportion.", "Without spin–orbit coupling, which lowers free atoms of Tl, Pb, Bi and Po, the cohesive energy is too high.", "The states at the Fermi level are averaged over about 0.1 eV.", "A label such as Hf1 counts that element's sites, in the structure's order.", "The formation energy is relative to hcp Hf, ω-Zr (lower in r²SCAN than its usual form) and rhombohedral Bi."], "values": {"formation_energy_eV_per_atom": -0.26, "energy_above_hull_meV_per_atom": 0, "cohesive_energy_eV_per_atom": 5.43, "band_gap_eV": 0.0, "states_at_fermi_level_per_eV_per_atom": 0.81, "unenhanced_sommerfeld_coefficient_mJ_per_K2_per_mol_of_atoms": 1.91, "density_g_per_cm3": 11.61, "volume_Å3_per_atom": 23.49, "magnetic_order": "none", "formation_energy_with_spin_orbit_eV_per_atom": -0.235, "band_gap_with_spin_orbit_eV": 0.0, "states_at_fermi_level_with_spin_orbit_per_eV_per_atom": 0.82, "dimensions_of_bonding": 3, "is_polar": false, "nearest_neighbours_Å": {"Zr–Bi": 2.98, "Hf–Hf": 3.01}, "neighbours": {"Hf1": "8 Hf at 3.01 to 3.11 Å, 2 Bi at 3.15 Å and 2 Zr at 3.58 Å [cuboctahedron]", "Hf2": "8 Hf at 3.01 to 3.11 Å, 2 Bi at 3.12 Å and 2 Zr at 3.60 and 3.65 Å [cuboctahedron]", "Zr": "5 Bi (1 at 2.98, 2 at 3.05 and 2 at 3.09 Å), 2 Zr at 3.50 Å and 4 Hf (2 at 3.58, 1 at 3.60 and 1 at 3.65 Å)", "Bi": "5 Zr (1 at 2.98, 2 at 3.05 and 2 at 3.09 Å) and 4 Hf (2 at 3.12 and 2 at 3.15 Å)"}, "lowest_mixture_of_other_formulas": [{"formula": "Zr10Bi7", "space_group": "P-31m", "share_of_atoms": 0.425, "formation_energy_eV_per_atom": -0.463, "structure_is_by_analogy": true}, {"formula": "Hf", "share_of_atoms": 0.35}, {"formula": "Hf2Bi", "space_group": "C2/m", "share_of_atoms": 0.225, "formation_energy_eV_per_atom": -0.212, "structure_is_from": "the Materials Project"}], "energy_above_that_mixture_meV_per_atom": -16}, "structure": {"cell": {"a": 4.312, "b": 4.204, "c": 10.492, "beta": 98.91}, "sites": [["Hf", "2e", 0.0407, 0.25, 0.1083], ["Hf", "2e", 0.458, 0.25, 0.8933], ["Zr", "2e", 0.8611, 0.25, 0.612], ["Bi", "2e", 0.624, 0.25, 0.3293]], "relaxed_in": "r²SCAN", "before_relaxation": {"source": "a calculated one from the Alexandria database", "space_group": "P2_1/m", "cell": {"a": 4.244, "b": 4.254, "c": 10.716, "beta": 101.18}, "sites": [["Hf", "2e", 0.0525, 0.25, 0.1073], ["Hf", "2e", 0.4472, 0.25, 0.8925], ["Zr", "2e", 0.8102, 0.25, 0.6116], ["Bi", "2e", 0.6605, 0.25, 0.3279]]}}, "notes_on_the_results": {"notes": ["Another structure of this formula, one built by analogy with a form of ZrTi₂Bi, in space group Cmcm, lies 4 meV per atom above the crystal, which counts as a tie, and has nearly the same volume.", "No lower state came from starting with parallel or opposed spins."]}, "run_times": {"relaxation_and_ground_state": ["The learned potential PET-MAD, first guess at the structure, which DFT may not use (8 atoms): 12 s on 4 vCPUs (AMD EPYC).", "r²SCAN single point, 8 runs (8 atoms): from 14 s (168 k-points, light settings) to 47 s (168 k-points, spin-polarised, light settings) on 4 vCPUs, summing to 4.2 min.", "r²SCAN single point, 5 runs: from 13 s (8 atoms, 480 k-points) to 26 s (16 atoms, 96 k-points, spin-polarised, light settings) on 16 vCPUs (AMD EPYC), summing to 99 s.", "r²SCAN relaxation (8 atoms, 210 k-points, 10 steps): 32 s on 16 vCPUs (AMD EPYC).", "r²SCAN single point with band energies (8 atoms, 240 k-points, bands at 341 k-points): 16 s on 16 vCPUs (AMD EPYC).", "r²SCAN single point with density of states (8 atoms, 96 k-points, 768-point k-mesh for the density of states): 13 s on 16 vCPUs (AMD EPYC).", "r²SCAN+SOC single point with density of states (8 atoms, 96 k-points, 768-point k-mesh for the density of states): 55 s on 16 vCPUs (AMD EPYC).", "Together these used 75 vCPU-minutes."]}}